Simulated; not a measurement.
{"formula": "La2Ir3Al", "space_group": "R-3m", "property": "plasma frequency and Fermi velocity", "method": {"name": "r²SCAN", "program": "The DFT code and BoltzTraP2 26.3.1", "known_error": "In our tests on 28 metals, its plasma frequencies missed the measured ones by 13% in the median and were mostly too high, most of all in the magnets Fe and FeSn, at 1.7 and 2.6 times the measured."}, "notes": ["BoltzTraP2 interpolated the bands from 518 irreducible k-points. The sums over the Fermi surface are at 300 K, without spin–orbit coupling. The plasma frequency is Drude's, unscreened. All electrons are taken to have one mean free path λ, which isn't calculated. Correlations that make electrons heavier are left out."], "values": {"plasma_frequency_eV": 3.63, "rms_fermi_velocity_1e5_m_per_s": 5.34, "resistivity_times_mean_free_path_1e-16_ohm_m2": 21.2, "lowest_plasma_frequency_eV": 3.62, "highest_plasma_frequency_eV": 3.64, "resistivity_times_mean_free_path_along_best_axis_1e-16_ohm_m2": 21.0, "resistivity_times_mean_free_path_along_worst_axis_1e-16_ohm_m2": 21.5}, "structure": {"cell": {"a": 5.746, "c": 12.072}, "sites": [["La", "6c", 0, 0, 0.3704], ["Ir", "9d", 0.5, 0, 0.5], ["Al", "3a", 0, 0, 0]], "relaxed_in": "r²SCAN", "starting_structure": "a calculated one from the Alexandria database"}, "ground_state": {"method": "r²SCAN", "program": "dft", "energy_above_hull_meV_per_atom": 13, "magnetic_order": "none"}, "notes_on_the_results": {"notes": ["The plasma frequency is 3.64 eV in the ab plane and 3.62 along c, with a root mean square of 3.63. On their own k-mesh, these sums have 0.34 states per eV and atom at the Fermi level.", "The resistivity times λ is 21.0 × 10⁻¹⁶ Ω m² in the ab plane and 21.5 along c, with a harmonic mean of 21.2."]}, "run_times": {"this_property": ["r²SCAN single point with band energies, 2 runs (6 atoms, 500 k-points): 12 s (bands at 77 k-points) and 16 s (bands at 231 k-points) on 4 vCPUs (AMD EPYC).", "r²SCAN single point with band energies, 3 runs (6 atoms, 500 k-points): from 8 s to 9 s (both of those: bands at 320 k-points) on 16 vCPUs (AMD EPYC), summing to 26 s.", "BoltzTraP2, band interpolation and Boltzmann transport, 3 runs (6 atoms, 4 bands): from 6 s (77 irreducible k-points) to 8 s (231 irreducible k-points) on 4 vCPUs (AMD EPYC), summing to 21 s.", "Together these used 10 vCPU-minutes."]}}